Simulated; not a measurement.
{"material": "amorphous Ti₁O₁.₇₁N₀.₁₉ on Ge₇Sn", "family": "amorphous insulators on silicon, germanium and other cubic channels", "design": {"channel": "Ge7Sn", "host": "Ti", "guest": null, "share": 0.5, "nitrogen": 0.1}, "what": "one periodic stack of amorphous Ti₁O₁.₇₁N₀.₁₉ and Ge₇Sn(001), with two interfaces", "formula": "Sn12Ti46Ge76N10O93", "method": "A stack is periodic, with two abrupt interfaces on Ge₇Sn(001), and has no native oxide, interlayer, hydrogen or fixed charge. The insulator has just enough extra anions to take the electrons of the faces' cut bonds. The channel is an unstrained, ordered cell of eight atoms, and not a random alloy. The insulator was melted and quenched between the faces by the learned potential PET-MAD, with every mass set to 25 u, under restraints that keep the channel whole, its back bonds free of anions, the anions apart and the film unpolarised. Then r²SCAN relaxed it for up to about eight steps at one k-point, with the channel's inner planes held, and lined up the two sides by the potentials at their atoms. The insulator's edges are medians over 6 cells of the glass alone, which PET-MAD quenched and r²SCAN relaxed. They are from PBE0 with 1/ε∞ of exact exchange, in one snapshot of PET-MAD's zero-point and 300 K vibrations. The channel's edges are HSE06's at r²SCAN's lattice, with the valence edge raised as spin–orbit coupling raises r²SCAN's. The code is our DFT code, but for the channel's lattice and spin–orbit shift and the glass's ε∞, which are VASP's.", "check_against_measurements": {"summary": "This method failed its check, against internal photoemission from one group on 12 channels and photoemission from seven groups on silicon. Between channels, a change in the insulator's conduction edge over the channel's valence edge was 0.68 eV off (root mean square), where 0.5 was allowed and predicting no change gives 0.70. A change of insulator was 0.69 eV off for electrons, against 0.64, and 0.87 for holes, against 0.92. Without silica, both were about twice as far off as predicting no change. Against internal photoemission, the conduction edges of insulators other than silica lay 0.5 eV too low on silicon, on average, and 0.5 eV too high on germanium. Barriers for holes were 0.7 eV too high on average, and Al₂O₃'s and HfO₂'s on silicon 0.9 to 2.3 eV too high. Nine of the alloy channels weren't compared, SiGe among them. The channel's gap, which the barrier for electrons subtracts, is unchecked, as are the density, the permittivity and the bonds.", "properties": {}}, "caveats": ["The potential feels no long-range field, and it sets where the ions near the interface end up, and so the interface's dipole. Melting eight pairs again in r²SCAN moved their mean barriers by up to 0.7 eV, and the standard errors leave that out.", "A stack has a gap if r²SCAN gives it over 0.3 eV at its one k-point. The others are averaged in, and the mean is unsound if they are the majority.", "By our own rule, a cell is partly crystallised if its cations' strongest Bragg peak is over half a perfect crystal's. Glassy ones have 0.15 to 0.4 of it, and some lie between.", "The hybrid's gaps of these glasses can miss those of real films by about 2 eV either way. Silica's is 9.9 eV against a measured 8.9 (Afanas'ev and Stesmans, 2000)."], "caution": "Some of these results are doubtful; see the notes after them.", "this_stack": {"electron_barrier_ev": 1.21, "hole_barrier_ev": 2.682, "r2scan_gap_at_one_k_point_ev": 0.284}, "mean_of_all_stacks": {"electron_barrier_ev": 1.299, "hole_barrier_ev": 2.593, "percent_with_a_gap": 80.0}, "partly_crystallised": false, "strongest_bragg_peak_of_the_cations": 0.195, "mean_atom_of_the_channel_faces": {"bonds_to_insulator_anions": 1.938, "bonds_to_insulator_cations": 0.062, "bonds_along_the_face": 0.125, "share_with_under_four_bonds": 0.125}, "largest_force_left_ev_angstrom": 0.142, "quench_ps": 13.8, "structure_from_learned_potential": {"lattice_angstrom": [[11.592, 0.0, 0.0], [0.0, 11.592, 0.0], [0.0, 0.0, 32.055]], "sites_fractional": [["Ge", 0.0395, 0.0198, 0.4549], ["Ge", 0.1651, 0.2027, 0.4705], ["Ge", 0.0258, 0.4905, 0.4523], ["Ge", 0.2182, 0.7123, 0.4575], ["Ge", 0.5509, 0.99, 0.4673], ["Ge", 0.7227, 0.2293, 0.4468], ["Ge", 0.5918, 0.5183, 0.4689], ["Ge", 0.7231, 0.7545, 0.4521], ["Ge", 0.1369, 0.3537, 0.4081], ["Sn", 0.3879, 0.0922, 0.4181], ["Ge", 0.1231, 0.8635, 0.4098], ["Sn", 0.3927, 0.6047, 0.4175], ["Ge", 0.6185, 0.3798, 0.4069], ["Sn", 0.8823, 0.1145, 0.4075], ["Ge", 0.6197, 0.8824, 0.4027], ["Sn", 0.8721, 0.6188, 0.4131], ["Ge", 0.0023, 0.2532, 0.3612], ["Ge", 0.2428, 0.9912, 0.364], ["Ge", 0.9965, 0.7488, 0.3629], ["Ge", 0.2512, 0.4956, 0.364], ["Ge", 0.4907, 0.2489, 0.3653], ["Ge", 0.7479, 0.9961, 0.3595], ["Ge", 0.496, 0.7475, 0.3633], ["Ge", 0.7458, 0.4971, 0.3621], ["Ge", 0.125, 0.125, 0.3179], ["Ge", 0.375, 0.375, 0.3179], ["Ge", 0.125, 0.625, 0.3179], ["Ge", 0.375, 0.875, 0.3179], ["Ge", 0.625, 0.125, 0.3179], ["Ge", 0.875, 0.375, 0.3179], ["Ge", 0.625, 0.625, 0.3179], ["Ge", 0.875, 0.875, 0.3179], ["Ge", 0.0041, 0.9959, 0.2742], ["Ge", 0.2459, 0.2541, 0.2742], ["Ge", 0.0041, 0.4959, 0.2742], ["Ge", 0.2459, 0.7541, 0.2742], ["Ge", 0.5041, 0.9959, 0.2742], ["Ge", 0.7459, 0.2541, 0.2742], ["Ge", 0.5041, 0.4959, 0.2742], ["Ge", 0.7459, 0.7541, 0.2742], ["Ge", 0.125, 0.375, 0.2275], ["Sn", 0.375, 0.125, 0.2275], ["Ge", 0.125, 0.875, 0.2275], ["Sn", 0.375, 0.625, 0.2275], ["Ge", 0.625, 0.375, 0.2275], ["Sn", 0.875, 0.125, 0.2275], ["Ge", 0.625, 0.875, 0.2275], ["Sn", 0.875, 0.625, 0.2275], ["Ge", 0.0041, 0.2541, 0.1808], ["Ge", 0.2459, 0.9959, 0.1808], ["Ge", 0.0041, 0.7541, 0.1808], ["Ge", 0.2459, 0.4959, 0.1808], ["Ge", 0.5041, 0.2541, 0.1808], ["Ge", 0.7459, 0.9959, 0.1808], ["Ge", 0.5041, 0.7541, 0.1808], ["Ge", 0.7459, 0.4959, 0.1808], ["Ge", 0.125, 0.125, 0.1371], ["Ge", 0.375, 0.375, 0.1371], ["Ge", 0.125, 0.625, 0.1371], ["Ge", 0.375, 0.875, 0.1371], ["Ge", 0.625, 0.125, 0.1371], ["Ge", 0.875, 0.375, 0.1371], ["Ge", 0.625, 0.625, 0.1371], ["Ge", 0.875, 0.875, 0.1371], ["Ge", 0.0077, 0.9931, 0.093], ["Ge", 0.2436, 0.2577, 0.0932], ["Ge", 0.006, 0.5012, 0.0914], ["Ge", 0.2511, 0.7435, 0.0921], ["Ge", 0.5036, 0.0012, 0.0914], ["Ge", 0.7469, 0.2537, 0.0912], ["Ge", 0.508, 0.4948, 0.0886], ["Ge", 0.7478, 0.7505, 0.0901], ["Ge", 0.1595, 0.4086, 0.0468], ["Sn", 0.3665, 0.1284, 0.0452], ["Ge", 0.1278, 0.8671, 0.0496], ["Sn", 0.3707, 0.6145, 0.0376], ["Ge", 0.6365, 0.3756, 0.0405], ["Sn", 0.909, 0.152, 0.0468], ["Ge", 0.6279, 0.88, 0.0441], ["Sn", 0.877, 0.6216, 0.04], ["Ge", 0.0224, 0.3082, 0.0031], ["Ge", 0.2508, 0.974, 0.0013], ["Ge", 0.9979, 0.776, 0.9982], ["Ge", 0.2874, 0.473, 0.9761], ["Ge", 0.4819, 0.2759, 0.9994], ["Ge", 0.775, 0.9654, 0.9925], ["Ge", 0.4747, 0.7857, 0.9967], ["Ge", 0.785, 0.465, 0.9894], ["O", 0.1377, 0.6672, 0.8502], ["O", 0.3363, 0.5967, 0.6477], ["Ti", 0.1949, 0.1552, 0.8138], ["Ti", 0.3576, 0.1025, 0.5324], ["Ti", 0.0639, 0.3166, 0.6763], ["O", 0.2371, 0.7722, 0.5071], ["O", 0.5135, 0.6147, 0.7775], ["Ti", 0.3555, 0.2428, 0.6893], ["O", 0.682, 0.2964, 0.6809], ["Ti", 0.2965, 0.7533, 0.6593], ["O", 0.0862, 0.2644, 0.9514], ["O", 0.5982, 0.7993, 0.741], ["O", 0.6623, 0.2368, 0.6042], ["Ti", 0.2486, 0.3287, 0.5943], ["O", 0.9087, 0.35, 0.692], ["N", 0.3606, 0.8876, 0.9742], ["O", 0.6083, 0.1296, 0.4506], ["O", 0.1372, 0.1122, 0.8665], ["Ti", 0.0437, 0.9151, 0.782], ["O", 0.7164, 0.4711, 0.7479], ["Ti", 0.1344, 0.6508, 0.9124], ["O", 0.7065, 0.7363, 0.8864], ["Ti", 0.4317, 0.2362, 0.7893], ["O", 0.1077, 0.3278, 0.6218], ["Ti", 0.693, 0.5796, 0.8918], ["O", 0.9532, 0.5995, 0.8073], ["O", 0.0191, 0.1423, 0.6836], ["N", 0.9037, 0.3686, 0.9692], ["N", 0.2725, 0.3, 0.7924], ["O", 0.4096, 0.8697, 0.6539], ["Ti", 0.2279, 0.399, 0.7381], ["Ti", 0.6062, 0.0992, 0.9171], ["O", 0.1761, 0.5041, 0.7825], ["O", 0.71, 0.0102, 0.857], ["O", 0.8307, 0.1109, 0.9909], ["O", 0.9293, 0.0135, 0.8132], ["N", 0.6376, 0.0168, 0.6126], ["O", 0.8201, 0.1665, 0.7401], ["Ti", 0.7692, 0.8054, 0.7476], ["O", 0.9669, 0.4274, 0.4981], ["Ti", 0.6353, 0.1453, 0.656], ["O", 0.7443, 0.6767, 0.7829], ["O", 0.1587, 0.8051, 0.6799], ["O", 0.9169, 0.3194, 0.8892], ["Ti", 0.4322, 0.486, 0.6623], ["O", 0.9653, 0.0966, 0.913], ["O", 0.3518, 0.9529, 0.547], ["Ti", 0.4341, 0.995, 0.6834], ["O", 0.8225, 0.2124, 0.8282], ["O", 0.767, 0.5047, 0.8489], ["Ti", 0.8162, 0.536, 0.797], ["O", 0.2654, 0.1968, 0.5638], ["O", 0.5989, 0.0256, 0.7004], ["O", 0.1432, 0.0131, 0.963], ["O", 0.3119, 0.3247, 0.8749], ["Ti", 0.4548, 0.0039, 0.8492], ["N", 0.5328, 0.4674, 0.6106], ["O", 0.6054, 0.1226, 0.7895], ["O", 0.8875, 0.3889, 0.7821], ["O", 0.5291, 0.1766, 0.9577], ["O", 0.8616, 0.9215, 0.5871], ["Ti", 0.235, 0.7932, 0.8425], ["O", 0.4241, 0.9378, 0.7378], ["O", 0.3498, 0.3301, 0.637], ["O", 0.5935, 0.6715, 0.4623], ["O", 0.167, 0.0476, 0.7727], ["O", 0.1207, 0.4458, 0.6992], ["Ti", 0.3988, 0.8414, 0.9197], ["N", 0.1807, 0.5044, 0.9354], ["O", 0.7696, 0.5151, 0.6426], ["Ti", 0.4459, 0.5237, 0.5627], ["O", 0.1007, 0.9042, 0.8435], ["O", 0.2807, 0.0601, 0.6825], ["Ti", 0.0317, 0.4281, 0.9143], ["Ti", 0.1522, 0.086, 0.7129], ["O", 0.7419, 0.5081, 0.4832], ["Ti", 0.0876, 0.6378, 0.7846], ["Ti", 0.14, 0.1295, 0.9263], ["Ti", 0.887, 0.0588, 0.7038], ["O", 0.0798, 0.7444, 0.9531], ["O", 0.0314, 0.9625, 0.7229], ["O", 0.5053, 0.1429, 0.5412], ["Ti", 0.5772, 0.9875, 0.7578], ["O", 0.7732, 0.8162, 0.4995], ["O", 0.2505, 0.7761, 0.6031], ["Ti", 0.7413, 0.8864, 0.8924], ["O", 0.7629, 0.4206, 0.5691], ["Ti", 0.8014, 0.6643, 0.6525], ["Ti", 0.436, 0.7739, 0.7597], ["Ti", 0.7912, 0.3254, 0.7239], ["Ti", 0.9489, 0.3133, 0.8267], ["O", 0.73, 0.1976, 0.916], ["Ti", 0.7653, 0.9267, 0.632], ["O", 0.926, 0.8177, 0.7633], ["O", 0.7592, 0.2721, 0.4983], ["N", 0.3098, 0.1432, 0.4743], ["O", 0.9854, 0.5678, 0.9067], ["O", 0.5244, 0.9499, 0.9004], ["Ti", 0.842, 0.931, 0.5303], ["O", 0.3318, 0.921, 0.8676], ["O", 0.3408, 0.5281, 0.8371], ["O", 0.1215, 0.599, 0.4704], ["O", 0.053, 0.2287, 0.8012], ["O", 0.4727, 0.1479, 0.6567], ["O", 0.5074, 0.7433, 0.9434], ["N", 0.3928, 0.361, 0.9615], ["Ti", 0.3951, 0.2519, 0.9122], ["O", 0.7371, 0.9563, 0.7686], ["O", 0.146, 0.7945, 0.7822], ["Ti", 0.2327, 0.4162, 0.8334], ["O", 0.5512, 0.5485, 0.8733], ["O", 0.3571, 0.7231, 0.7181], ["Ti", 0.6797, 0.4046, 0.6178], ["N", 0.3695, 0.3969, 0.711], ["O", 0.8021, 0.088, 0.6582], ["O", 0.9717, 0.9695, 0.5014], ["N", 0.1948, 0.2468, 0.7117], ["O", 0.9504, 0.7135, 0.6543], ["O", 0.2776, 0.7409, 0.9016], ["O", 0.0851, 0.4016, 0.8568], ["O", 0.3608, 0.1124, 0.8187], ["O", 0.7191, 0.5171, 0.9432], ["Ti", 0.9898, 0.9952, 0.8653], ["O", 0.3052, 0.4494, 0.564], ["O", 0.5099, 0.3677, 0.8057], ["Ti", 0.8741, 0.2212, 0.9308], ["O", 0.8932, 0.8766, 0.9798], ["O", 0.3482, 0.7552, 0.8082], ["Ti", 0.0158, 0.7803, 0.6999], ["O", 0.5147, 0.918, 0.8087], ["O", 0.045, 0.6517, 0.7301], ["O", 0.4342, 0.1825, 0.7372], ["O", 0.428, 0.6787, 0.5559], ["O", 0.741, 0.0482, 0.5284], ["Ti", 0.4869, 0.5156, 0.8228], ["Ti", 0.7583, 0.087, 0.8085], ["O", 0.5071, 0.1612, 0.8774], ["O", 0.717, 0.7757, 0.6277], ["O", 0.8932, 0.8842, 0.8864], ["O", 0.5493, 0.5588, 0.6921], ["Ti", 0.6417, 0.1142, 0.5672], ["O", 0.7061, 0.9679, 0.9422], ["O", 0.8367, 0.8969, 0.692], ["Ti", 0.6314, 0.6028, 0.7358], ["Ti", 0.3209, 0.7966, 0.5548], ["Ti", 0.8167, 0.4081, 0.5169], ["O", 0.7608, 0.6807, 0.707], ["O", 0.5148, 0.4794, 0.5137], ["O", 0.2978, 0.1429, 0.9279]]}, "structure_after_r2scan": {"lattice_angstrom": [[11.592, 0.0, 0.0], [0.0, 11.592, 0.0], [0.0, 0.0, 32.055]], "sites_fractional": [["Ge", 0.047, 0.0339, 0.4592], ["Ge", 0.1712, 0.2189, 0.4788], ["Ge", 0.0291, 0.498, 0.4506], ["Ge", 0.2125, 0.7236, 0.457], ["Ge", 0.5458, 0.992, 0.4659], ["Ge", 0.7229, 0.229, 0.4457], ["Ge", 0.5805, 0.5243, 0.4654], ["Ge", 0.7212, 0.7593, 0.4515], ["Ge", 0.1421, 0.3553, 0.409], ["Sn", 0.3815, 0.101, 0.4201], ["Ge", 0.1152, 0.8739, 0.4098], ["Sn", 0.3838, 0.6167, 0.4149], ["Ge", 0.6186, 0.3806, 0.4052], ["Sn", 0.8867, 0.1148, 0.4073], ["Ge", 0.6183, 0.886, 0.4022], ["Sn", 0.8715, 0.6243, 0.4127], ["Ge", 0.0059, 0.2563, 0.3614], ["Ge", 0.2447, 0.9947, 0.3648], ["Ge", 0.9985, 0.7507, 0.3625], ["Ge", 0.2506, 0.4954, 0.3633], ["Ge", 0.4906, 0.2479, 0.3653], ["Ge", 0.7495, 0.9971, 0.3597], ["Ge", 0.4994, 0.7501, 0.3622], ["Ge", 0.7477, 0.4989, 0.3617], ["Ge", 0.125, 0.125, 0.3179], ["Ge", 0.375, 0.375, 0.3179], ["Ge", 0.125, 0.625, 0.3179], ["Ge", 0.375, 0.875, 0.3179], ["Ge", 0.625, 0.125, 0.3179], ["Ge", 0.875, 0.375, 0.3179], ["Ge", 0.625, 0.625, 0.3179], ["Ge", 0.875, 0.875, 0.3179], ["Ge", 0.0041, 0.9959, 0.2742], ["Ge", 0.2459, 0.2541, 0.2742], ["Ge", 0.0041, 0.4959, 0.2742], ["Ge", 0.2459, 0.7541, 0.2742], ["Ge", 0.5041, 0.9959, 0.2742], ["Ge", 0.7459, 0.2541, 0.2742], ["Ge", 0.5041, 0.4959, 0.2742], ["Ge", 0.7459, 0.7541, 0.2742], ["Ge", 0.125, 0.375, 0.2275], ["Sn", 0.375, 0.125, 0.2275], ["Ge", 0.125, 0.875, 0.2275], ["Sn", 0.375, 0.625, 0.2275], ["Ge", 0.625, 0.375, 0.2275], ["Sn", 0.875, 0.125, 0.2275], ["Ge", 0.625, 0.875, 0.2275], ["Sn", 0.875, 0.625, 0.2275], ["Ge", 0.0041, 0.2541, 0.1808], ["Ge", 0.2459, 0.9959, 0.1808], ["Ge", 0.0041, 0.7541, 0.1808], ["Ge", 0.2459, 0.4959, 0.1808], ["Ge", 0.5041, 0.2541, 0.1808], ["Ge", 0.7459, 0.9959, 0.1808], ["Ge", 0.5041, 0.7541, 0.1808], ["Ge", 0.7459, 0.4959, 0.1808], ["Ge", 0.125, 0.125, 0.1371], ["Ge", 0.375, 0.375, 0.1371], ["Ge", 0.125, 0.625, 0.1371], ["Ge", 0.375, 0.875, 0.1371], ["Ge", 0.625, 0.125, 0.1371], ["Ge", 0.875, 0.375, 0.1371], ["Ge", 0.625, 0.625, 0.1371], ["Ge", 0.875, 0.875, 0.1371], ["Ge", 0.0082, 0.9915, 0.0942], ["Ge", 0.2434, 0.2566, 0.0945], ["Ge", 0.0072, 0.5008, 0.0922], ["Ge", 0.2536, 0.7403, 0.0929], ["Ge", 0.5041, 0.001, 0.0922], ["Ge", 0.7468, 0.2527, 0.0925], ["Ge", 0.5089, 0.4955, 0.0896], ["Ge", 0.7479, 0.7494, 0.0908], ["Ge", 0.1602, 0.4059, 0.0485], ["Sn", 0.3661, 0.1282, 0.0466], ["Ge", 0.1303, 0.8658, 0.0523], ["Sn", 0.378, 0.6179, 0.0378], ["Ge", 0.6358, 0.3745, 0.0425], ["Sn", 0.907, 0.1491, 0.0493], ["Ge", 0.6318, 0.8833, 0.046], ["Sn", 0.8775, 0.6205, 0.0408], ["Ge", 0.0207, 0.3055, 0.0078], ["Ge", 0.2533, 0.9719, 0.0048], ["Ge", 0.0004, 0.7763, 0.0022], ["Ge", 0.2859, 0.4686, 0.9817], ["Ge", 0.4828, 0.2741, 0.0026], ["Ge", 0.7748, 0.9645, 0.9945], ["Ge", 0.4808, 0.7891, 0.9991], ["Ge", 0.7832, 0.4623, 0.9924], ["O", 0.1382, 0.6574, 0.8553], ["O", 0.3305, 0.5941, 0.6504], ["Ti", 0.1936, 0.1523, 0.819], ["Ti", 0.3653, 0.1025, 0.5349], ["Ti", 0.0581, 0.3023, 0.6796], ["O", 0.2338, 0.7814, 0.5074], ["O", 0.5119, 0.606, 0.7776], ["Ti", 0.3506, 0.2364, 0.6926], ["O", 0.676, 0.2556, 0.6995], ["Ti", 0.2936, 0.7521, 0.6588], ["O", 0.0891, 0.2629, 0.9572], ["O", 0.6027, 0.8007, 0.7484], ["O", 0.6688, 0.2451, 0.6131], ["Ti", 0.2473, 0.3205, 0.5968], ["O", 0.9004, 0.3278, 0.6947], ["N", 0.3626, 0.8864, 0.9776], ["O", 0.6116, 0.1315, 0.4554], ["O", 0.1445, 0.1024, 0.8725], ["Ti", 0.0393, 0.9012, 0.789], ["O", 0.7136, 0.4525, 0.7517], ["Ti", 0.1335, 0.6477, 0.9168], ["O", 0.718, 0.7275, 0.8886], ["Ti", 0.4201, 0.2443, 0.7912], ["O", 0.1078, 0.3122, 0.6261], ["Ti", 0.6979, 0.573, 0.8936], ["O", 0.9528, 0.5836, 0.8109], ["O", 0.0158, 0.1233, 0.6892], ["N", 0.9024, 0.3647, 0.9741], ["N", 0.2646, 0.301, 0.7958], ["O", 0.4091, 0.8656, 0.6575], ["Ti", 0.2178, 0.3943, 0.7401], ["Ti", 0.6038, 0.0968, 0.9215], ["O", 0.1741, 0.505, 0.7847], ["O", 0.7181, 0.995, 0.8582], ["O", 0.8277, 0.1104, 0.9928], ["O", 0.9377, 0.0107, 0.8196], ["N", 0.6363, 0.0188, 0.6131], ["O", 0.8389, 0.1472, 0.75], ["Ti", 0.7724, 0.7912, 0.7522], ["O", 0.9663, 0.4408, 0.4972], ["Ti", 0.6334, 0.1401, 0.663], ["O", 0.7411, 0.6575, 0.7852], ["O", 0.1543, 0.8033, 0.679], ["O", 0.9191, 0.3165, 0.8952], ["Ti", 0.4246, 0.4797, 0.6613], ["O", 0.9695, 0.0956, 0.918], ["O", 0.3629, 0.9508, 0.5495], ["Ti", 0.4328, 0.9892, 0.6881], ["O", 0.8212, 0.2059, 0.8347], ["O", 0.7733, 0.4896, 0.8529], ["Ti", 0.8156, 0.5212, 0.8001], ["O", 0.2675, 0.1878, 0.5678], ["O", 0.5947, 0.0143, 0.7036], ["O", 0.1444, 0.0107, 0.9673], ["O", 0.3004, 0.3192, 0.8784], ["Ti", 0.4509, 0.0048, 0.853], ["N", 0.5206, 0.4704, 0.6082], ["O", 0.6188, 0.1112, 0.791], ["O", 0.8861, 0.3748, 0.7851], ["O", 0.5343, 0.1693, 0.9637], ["O", 0.858, 0.9141, 0.5864], ["Ti", 0.2363, 0.7832, 0.8462], ["O", 0.4251, 0.9298, 0.7423], ["O", 0.351, 0.3239, 0.6393], ["O", 0.5942, 0.6786, 0.4658], ["O", 0.1694, 0.0464, 0.7781], ["O", 0.1052, 0.4358, 0.7026], ["Ti", 0.3983, 0.8399, 0.9228], ["N", 0.1786, 0.5017, 0.941], ["O", 0.756, 0.5071, 0.6434], ["Ti", 0.4362, 0.5209, 0.5596], ["O", 0.1042, 0.8939, 0.8494], ["O", 0.2793, 0.0546, 0.688], ["Ti", 0.0309, 0.4273, 0.9199], ["Ti", 0.1507, 0.0765, 0.7187], ["O", 0.7346, 0.505, 0.4768], ["Ti", 0.0815, 0.6353, 0.7869], ["Ti", 0.1439, 0.129, 0.9313], ["Ti", 0.8893, 0.0357, 0.7115], ["O", 0.0834, 0.7448, 0.9576], ["O", 0.0339, 0.947, 0.7311], ["O", 0.5092, 0.1545, 0.5469], ["Ti", 0.5832, 0.9717, 0.7613], ["O", 0.7691, 0.8317, 0.4978], ["O", 0.2513, 0.7767, 0.6041], ["Ti", 0.7511, 0.8802, 0.8948], ["O", 0.7516, 0.4376, 0.5631], ["Ti", 0.792, 0.6564, 0.6541], ["Ti", 0.4338, 0.7644, 0.7621], ["Ti", 0.7968, 0.3042, 0.7328], ["Ti", 0.9427, 0.3078, 0.8337], ["O", 0.732, 0.1906, 0.9188], ["Ti", 0.7586, 0.9246, 0.6292], ["O", 0.92, 0.8061, 0.781], ["O", 0.7704, 0.2761, 0.4956], ["N", 0.3152, 0.1481, 0.4793], ["O", 0.9837, 0.5671, 0.9129], ["O", 0.5191, 0.9546, 0.9045], ["Ti", 0.8394, 0.9417, 0.5296], ["O", 0.3309, 0.9157, 0.8703], ["O", 0.3381, 0.5256, 0.8432], ["O", 0.1215, 0.607, 0.4707], ["O", 0.0516, 0.2241, 0.8106], ["O", 0.4719, 0.143, 0.6618], ["O", 0.5089, 0.7444, 0.9456], ["N", 0.394, 0.3586, 0.965], ["Ti", 0.392, 0.2543, 0.9149], ["O", 0.749, 0.9481, 0.7686], ["O", 0.1507, 0.7844, 0.7882], ["Ti", 0.2257, 0.4191, 0.8368], ["O", 0.5551, 0.5488, 0.874], ["O", 0.3524, 0.7192, 0.7209], ["Ti", 0.6722, 0.413, 0.6095], ["N", 0.3578, 0.3929, 0.7131], ["O", 0.797, 0.0576, 0.6666], ["O", 0.9725, 0.9781, 0.5041], ["N", 0.1881, 0.2391, 0.7162], ["O", 0.9443, 0.6941, 0.6539], ["O", 0.2766, 0.7373, 0.9063], ["O", 0.0818, 0.405, 0.8618], ["O", 0.3625, 0.1196, 0.8232], ["O", 0.718, 0.5118, 0.9456], ["Ti", 0.9971, 0.9907, 0.8711], ["O", 0.2975, 0.4422, 0.5662], ["O", 0.5076, 0.3682, 0.8096], ["Ti", 0.8737, 0.2149, 0.9359], ["O", 0.8943, 0.8765, 0.9848], ["O", 0.3547, 0.7473, 0.8124], ["Ti", 0.0109, 0.772, 0.6968], ["O", 0.5158, 0.9204, 0.814], ["O", 0.0349, 0.6552, 0.7328], ["O", 0.4281, 0.1808, 0.7406], ["O", 0.4204, 0.6765, 0.5552], ["O", 0.7459, 0.066, 0.5323], ["Ti", 0.4825, 0.5161, 0.8253], ["Ti", 0.7659, 0.0801, 0.8097], ["O", 0.5063, 0.1643, 0.8826], ["O", 0.7106, 0.7725, 0.6317], ["O", 0.9033, 0.8801, 0.8941], ["O", 0.5444, 0.5383, 0.6937], ["Ti", 0.6464, 0.1264, 0.5711], ["O", 0.7054, 0.9608, 0.9445], ["O", 0.857, 0.8646, 0.7015], ["Ti", 0.6312, 0.5796, 0.737], ["Ti", 0.3196, 0.7985, 0.5543], ["Ti", 0.8154, 0.4175, 0.5113], ["O", 0.7512, 0.6667, 0.7094], ["O", 0.5099, 0.4784, 0.5117], ["O", 0.3019, 0.1421, 0.9341]]}, "definitions": "The barrier for holes is the channel's valence edge less the insulator's, and that for electrons is the insulator's conduction edge less the channel's. By our own rule, the glass's valence edge passes over one filled level for every 20 anions, which in oxides usually puts it 0.2 to 0.7 eV under the highest, and with nitrogen can put it further. Its conduction edge passes over up to as many empty levels that are spread over fewer than ten atoms.", "notes_on_the_results": {"caveats": ["The channel has next to no gap in this calculation, and any that the real one has would lower the barrier for electrons."]}, "run_times": ["r²SCAN and HSE06 on the channel's crystal in our DFT code (8 atoms): 55 s on 16 vCPUs (Intel Xeon).", "melt, quench and vibrations of the glass with PET-MAD, 6 runs (105 atoms): 2,280 to 2,873 s each on 4 vCPUs (AMD EPYC).", "r²SCAN relaxation of the glass in our DFT code, 6 runs (105 atoms): 161 to 489 s each on 16 vCPUs (AMD EPYC).", "levels of the glass in our DFT code, once with HSE06 and twice with dielectric-dependent PBE0, 6 runs (105 atoms): 326 to 529 s each on 16 vCPUs (AMD EPYC, Intel Xeon).", "melt and quench of the insulator on the channel with PET-MAD, 10 runs (237 atoms): 1,225 to 3,063 s each on 16 vCPUs (AMD EPYC).", "r²SCAN relaxation of the stack in our DFT code, 10 runs (237 atoms): 334 to 935 s each on 16 vCPUs (AMD EPYC, Intel Xeon)."]}